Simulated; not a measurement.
{"formula": "CaSi2", "space_group": "R-3m", "property": "Bader charges", "method": {"name": "r²SCAN, with Bader's analysis of the density", "program": "our DFT code", "known_error": "In our tests on over 100 crystals, our DFT code's and VASP's mean charges of an element differed by 0.01 e in the median, and by about 0.3 e at most, in perchlorates, where our DFT code's match a calculation with all the electrons."}, "notes": ["A Bader charge is not an oxidation state: in a salt it's usually smaller, and in an alloy it also counts how the atoms share the space.", "Our own script averages the atoms' charges, and gives any maximum of the density on a bond between two like atoms of a non-metal or metalloid to those atoms.", "Electrons between the atoms, as in an electride, count as an atom's unless the density has a maximum there."], "structure": {"cell": {"a": 3.837, "c": 15.823}, "sites": [["Ca", "3a", 0, 0, 0], ["Si", "6c", 0, 0, 0.197]], "relaxed_in": "r²SCAN", "starting_structure": "a calculated one from the Materials Project"}, "values": {"mean_charges_e": {"Ca": 1.36, "Si": -0.68}, "mean_basin_volumes_Å3": {"Ca": 14.8, "Si": 26.2}}, "ground_state": {"method": "r²SCAN", "program": "our DFT code", "energy_above_hull_meV_per_atom": 0, "magnetic_order": "none"}, "run_times": {"this_property": ["Our DFT code, r²SCAN single point with Bader charges (3 atoms, 4,000 k-points): 4 s on 4 vCPUs (AMD EPYC)."]}}